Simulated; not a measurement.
{"material": "amorphous Al₆₈Mg₂₃Si₉ oxide", "nominal_atomic_percent": {"Al": 27.98, "Mg": 9.47, "O": 58.85, "Si": 3.7}, "how_its_cells_were_made": "The learned potential PET-MAD-S 1.6 cooled 6 melts of about 100 atoms (starting temperature 3100 to 3400 K) at 68 to 76 K/ps, with its pressure corrected to DFT's, to 45% of their starting temperature, and then to 300 K in a few ps. VASP, in r²SCAN+rVV10 without spin, then relaxed each glass's atoms and volume at 0 K. Springs kept the hot anions from pairing. So fast a quench leaves more disorder than a real glass has, and the composition may really crystallise or unmix.", "cell": "Number 5 of 6. One cell's values scatter about the glass's.", "atoms_in_the_cell": {"Al": 28, "Mg": 9, "O": 59, "Si": 4}, "structure": {"method": "A learned potential's quench, last relaxed in r²SCAN+rVV10 by our DFT code.", "cubic_cell_side_angstrom": 10.348, "positions_angstrom": {"Al": [[10.05, 1.38, 4.7], [2.65, 6.14, 0.1], [5.62, 9.65, 9.2], [8.34, 7.02, 5.19], [5.48, 4.86, 10.29], [8.96, 3.96, 4.08], [4.95, 0.13, 3.04], [5.43, 7.74, 4.73], [6.01, 5.41, 3.24], [2.14, 1.08, 6.99], [1.43, 4.37, 2.75], [6.77, 8.8, 1.65], [7.92, 10.23, 6.89], [6.15, 3.21, 5.47], [0.82, 0.26, 1.53], [2.12, 8.72, 8.72], [3.55, 8.85, 0.81], [8.67, 4.2, 9.86], [0.07, 3.71, 6.76], [9.63, 2.56, 1.63], [2.92, 7.12, 3.18], [8.6, 9.97, 9.9], [2.02, 5.74, 7.43], [2.44, 9.9, 4.77], [10.19, 7.31, 0.26], [6.75, 7.56, 7.23], [2.76, 1.98, 2.71], [4.86, 0.68, 6.51]], "Mg": [[8.71, 5.89, 2.24], [0.15, 1.29, 8.9], [7.6, 6.92, 9.96], [4.31, 7.16, 8.09], [3.49, 4.75, 4.76], [7.44, 0.66, 3.98], [6.57, 3.0, 1.96], [0.67, 6.68, 4.89], [4.24, 3.67, 7.82]], "O": [[1.12, 1.95, 1.97], [0.59, 5.39, 6.54], [4.47, 6.57, 3.77], [7.55, 4.45, 3.03], [9.8, 0.59, 0.46], [3.38, 4.99, 6.69], [6.13, 10.23, 7.54], [7.06, 5.06, 9.47], [6.08, 3.89, 7.18], [5.45, 4.73, 1.65], [10.23, 3.12, 5.13], [8.14, 3.01, 0.72], [8.76, 0.4, 8.34], [1.83, 4.95, 9.03], [7.9, 8.5, 6.37], [5.29, 4.19, 4.38], [8.06, 9.36, 2.79], [8.68, 0.62, 5.51], [4.0, 2.09, 1.52], [0.03, 3.2, 10.12], [2.01, 4.64, 1.03], [1.88, 5.8, 3.64], [6.24, 7.86, 8.84], [0.97, 2.43, 7.52], [3.11, 7.24, 1.45], [9.65, 8.14, 4.59], [3.27, 0.49, 3.49], [4.99, 9.21, 1.75], [3.86, 8.69, 9.39], [0.22, 10.05, 3.08], [7.75, 6.1, 6.86], [7.84, 3.78, 5.6], [3.41, 10.05, 6.23], [2.49, 2.42, 9.79], [5.24, 7.42, 6.42], [4.9, 3.29, 9.67], [5.55, 9.41, 4.31], [2.2, 8.27, 4.25], [4.2, 5.89, 9.61], [10.01, 7.64, 2.02], [4.64, 0.69, 9.71], [9.31, 5.73, 4.42], [8.91, 3.94, 7.96], [1.44, 7.44, 9.92], [7.13, 7.11, 1.48], [6.96, 9.76, 0.12], [2.39, 7.43, 7.55], [2.17, 9.84, 0.88], [8.99, 1.99, 3.28], [9.34, 5.76, 0.19], [10.08, 4.16, 2.49], [1.51, 10.28, 8.27], [5.97, 1.51, 5.43], [6.87, 6.82, 4.24], [9.09, 8.3, 9.75], [1.24, 0.72, 5.37], [6.2, 1.25, 2.67], [2.55, 3.38, 3.66], [3.74, 1.95, 7.12]], "Si": [[1.56, 3.72, 10.04], [9.56, 8.79, 3.12], [7.59, 4.49, 7.1], [4.05, 2.04, 10.27]]}}, "density": {"method": "The volume that VASP's r²SCAN+rVV10 gave after the learned potential's quench.", "known_error": "It was 4% from the measured density (root mean square) in 45 oxide glasses and dense films.", "g_per_cm3": 3.04}, "thermal_conductivity": {"method": "Calculated by the harmonic theory of Allen and Feldman, in r²SCAN+rVV10 without spin, by our plane-wave PAW DFT code. That relaxed the cell's atoms again at its volume, to 0.003 eV/Å, and found its force constants by perturbation theory, at 500 eV and Γ. They were interpolated to 4×4×4 wavevectors, with the long-ranged forces of the Born charges. A mode's diffusivity sums its couplings to the others by the heat flux, and we gave that sum's delta function a Gaussian's standard deviation of 1.5 meV, which is four spacings of the lower half of the modes. The modes have Bose–Einstein statistics, and the structure is frozen at every temperature. Anharmonicity, the long free paths of sound waves, any electrons' heat and a film's interfaces are left out.", "known_error": "It usually reads low, and it failed its check on films. For about 55 bulk oxide glasses at room temperature, it gave a median 0.8 of the measured value, and 0.65 to 1.1 for eight in ten. About a quarter of those were measured as diffusivities, which we multiplied by our own heat capacities. For 19 oxide and nitride films the median was 0.8 too, but that range was 0.5 to 1.6, and it predicted the changes between one laboratory's films no better than assuming none. In–Zn and In–Ga–Zn oxides read 0.45 to 0.75, and no oxide of Hf or Zr could be checked. Other temperatures are nearly unchecked, and the cold values can be much lower still, as Si₃N₄'s was at 100 K.", "at_300_k_w_per_m_k": 1.46, "along_x_y_and_z_at_300_k_w_per_m_k": [1.45, 1.52, 1.4], "by_temperature_w_per_m_k": {"100 K": 0.589, "150 K": 0.919, "200 K": 1.16, "250 K": 1.33, "300 K": 1.46, "400 K": 1.61, "500 K": 1.7, "600 K": 1.76}}, "dielectric_response": {"method": "Perturbation theory in r²SCAN+rVV10 by our DFT code, on a shifted 2×2×2 mesh, with the ions' part from the harmonic modes at Γ. One soft mode can dominate that part in a cell.", "known_error": "These weren't themselves checked against measurements. In 356 oxide cells both constants were a median 2% above those of a method in VASP, whose static constant erred by about 25% against measured oxides. That one was 1.6 to 1.8 times too high for five of nine films with much La or Zr, and only 0.4 to 0.6 of the four highest measured constants, those of Nb₂O₅, SrTa₂O₆, LaLuO₃ and a bismuth borate.", "electronic_dielectric_constant": 2.76, "static_dielectric_constant": 8.84, "mean_born_charges_e": {"Al": 2.71, "Mg": 2.02, "O": -1.81, "Si": 3.21}}, "run_times": ["r²SCAN+rVV10 relaxation, perturbation theory with a field and Allen–Feldman sums in our DFT code (100 atoms): 361 s on 16 vCPUs (AMD EPYC)."]}